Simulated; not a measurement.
{"title": "Diffusion of Mg through TiSi, by Si vacancies", "series": ["Guests in TiSi, on the Si site", "Mg in silicides, on a non-metal's site"], "method": "Plane-wave PAW DFT in our DFT code, in a neutral periodic cell of the ideal crystal, of fixed size, at 0 K, with no zero-point energy or spin–orbit coupling. The learned potential PET-MAD-S 1.6 proposed starting structures, and gives none of the values. r²SCAN relaxed them with quicker settings: a 2×2×2 k-mesh, a smearing of 0.2 eV, coarser grids, larger cores for a host's late metals, and plane waves that fade out around 390 eV. r²SCAN's energies are single points at those structures, on a 6×6×5 mesh (interpolated from a coarser one) with that cutoff at 390 eV and a search for lower electronic and magnetic states, and are extrapolated from a smearing of 0.1 eV to none. PBEsol, RPBE and optB86b-vdW gave single points on the coarse mesh, with spin only where r²SCAN has moments and with those structures stretched to each one's own lattice, and take r²SCAN's correction for the mesh.", "search": "The potential found 24 forms and tried 117 paths between them. r²SCAN then made 21 relaxations, screened the saddles that could matter by single points, and made 16 climbing-image elastic bands, from bent starts. No saddle's vibrations were calculated. The search allows one vacancy, within 5.0 Å of the guest, and at most one host atom on a wrong site, so it leaves out clusters of vacancies. This is diffusion through the perfect lattice, while in a real film grain boundaries are often much faster.", "definitions": "The migration barrier is the highest saddle of the lowest path found on which the guest can travel without end, over the defect's lowest form. The pair has to travel as a whole, so the vacancy must also get round the guest, or leave it and come back. A binding energy is positive where the two attract. The activation energies are the highest saddle over the lone guest on its site, with and without the cost of making the vacancy, and hold at low temperature while few guests are paired. But where a vacancy costs less than the binding energy, most guests on these sites are paired in equilibrium, so the one with equilibrium vacancies counts from the pair, and equals the migration barrier. Clusters aren't allowed for. A guest that prefers another sort of site has to pay that difference too. A removed host atom goes to a reservoir at either of two limits. Each is where the host meets that pure element (hexagonal close-packed Ti; diamond-cubic Si) or, if that comes first, where the other element's vacancies cost nothing. Each method has its own limits, which are named as in r²SCAN. These are outer bounds, which ignore antisites, the host's other compounds and any that the guest would form. A relaxation volume is by how much the defect would swell the crystal at a fixed shape (which the bulk modulus also assumes), and directions are on the conventional cell's three axes.", "known_errors": "Against measurements, the main method's activation energies with equilibrium vacancies, taken at a pure element's chemical potential or midway between the two and not at these records' narrower limits, were 51% off on average (2.25 eV, and at worst 101% too high, for Mo in MoSi₂) for 10 cases in TiC, ZrC, NbC, NiAl, MoSi₂, TiSi₂, CoSi₂ and TiN, and 9 were too high. That misses our mark for the values. The other functionals erred alike. The cell's size and the search's limits explain a part. The rest, which wasn't tested, is probably that real samples are off stoichiometry, and diffuse by clusters of defects or along boundaries. So diffusion in a real film may be many decades faster. The barrier wasn't checked apart from the other terms. In tests, a final mesh 1.6 times as dense moved 9 barriers by 0.01 eV on average (0.4% of their size, and 0.03 eV at most), and 21 vacancies' formation energies by 0.03 eV on average (1.4% of their size, and 0.13 eV at most). Cells of twice the size moved 14 barriers by 0.09 eV on average (3.0% of their size, and 0.39 eV at most), and 12 vacancies' formation energies by 0.07 eV on average (2.3% of their size, and 0.29 eV at most). VASP in our DFT code's place moved 7 barriers by 0.01 eV on average (0.3% of their size, and 0.02 eV at most), and 4 vacancies' formation energies by 0.01 eV on average (0.3% of their size, and 0.02 eV at most). The search can miss a lower path or form. Of 53 routes that a test searched again, twice as hard and with other potentials, 4 ended with a saddle or a resting form over 0.1 eV lower, and 2 with one that much higher, by up to 23% of the barrier. Binding energies are less sure in proportion. The denser mesh moved 7 of them by 0.03 eV on average (9% of their size, and 0.06 eV at most), and the larger cells moved 10 by 0.04 eV (10%, and 0.14 eV at most).", "doubts": ["Some of these results are doubtful; see the notes after them."], "host": {"name": "TiSi", "structure": "FeB type", "space_group": "Pnma (62)", "r²SCAN lattice constants, Å": [6.507, 3.631, 4.99], "r²SCAN bulk modulus, GPa": 155, "supercell": "96 sites, at least 11.91 Å from their images", "formation energy, eV per atom": {"r²SCAN": -0.81, "PBEsol": -0.85, "RPBE": -0.74, "optB86b-vdW": -0.77}, "r²SCAN mean Bader charges, e": {"Ti": 1.26, "Si": -1.26}, "r²SCAN chemical potentials, in eV from the pure elements'": {"Ti-rich": {"Ti": 0.0, "Si": -1.61}, "Si-rich": {"Ti": -1.61, "Si": 0.0}}}, "values": {"migration barrier, eV": {"r²SCAN": 2.94, "PBEsol": 2.89, "RPBE": 2.76, "optB86b-vdW": 2.8}, "vacancy's formation energy, eV": {"against pure Si": {"r²SCAN": 2.82, "PBEsol": 3.01, "RPBE": 2.55, "optB86b-vdW": 2.8}, "Ti-rich": {"r²SCAN": 1.21, "PBEsol": 1.3, "RPBE": 1.07, "optB86b-vdW": 1.25}, "Si-rich": {"r²SCAN": 2.82, "PBEsol": 3.01, "RPBE": 2.55, "optB86b-vdW": 2.8}}, "activation energy with equilibrium vacancies, eV": {"Ti-rich": {"r²SCAN": 4.11, "PBEsol": 4.13, "RPBE": 3.77, "optB86b-vdW": 3.99}, "Si-rich": {"r²SCAN": 5.72, "PBEsol": 5.84, "RPBE": 5.25, "optB86b-vdW": 5.54}}, "binding energy of the lowest pair, eV": {"r²SCAN": 0.05, "PBEsol": 0.06, "RPBE": 0.06, "optB86b-vdW": 0.06}, "activation energy at a fixed concentration of vacancies, eV": {"r²SCAN": 2.9, "PBEsol": 2.83, "RPBE": 2.7, "optB86b-vdW": 2.74}, "r²SCAN binding energy of a pair 4.99 Å apart, eV": 0.05, "the path's highest hop that moves the guest": {"note": "Only converged hops that the travel needs count here, and not any that merely lead to its start, so the printed path can have a higher one.", "in which": "an atom of Ti moves 2.89 Å and the guest moves 2.36 Å", "its top over the lowest pair, eV": {"r²SCAN": 2.24, "PBEsol": 2.23, "RPBE": 2.12, "optB86b-vdW": 2.15}}, "directions": "That barrier is for travel along [0 1 0] or any equivalent. A vacancy that goes further than 5.0 Å from the guest wasn't tried, and might open more directions at that barrier.", "migration barrier in all three dimensions (an upper bound), eV": {"r²SCAN": 3.13, "PBEsol": 3.05, "RPBE": 2.86, "optB86b-vdW": 2.94}, "agreement": "r²SCAN, PBEsol, RPBE and optB86b-vdW put the migration barrier from 2.76 to 2.94 eV, a spread of 6% of r²SCAN's value."}, "rates": {"about": "Each is log₁₀ of a rate in s⁻¹, as ν exp(−E/kT) with that functional's energy. ν is 6.1 THz, the frequency in a sine-shaped well of the limiting hop's r²SCAN height, length and mass. That leaves out the entropy and the number of equivalent hops, which can add two or more decades, and an error of 0.1 eV is 0.75 decades at 400 °C.", "one pair's passages over the highest saddle": {"100 °C": {"r²SCAN": -27.0, "PBEsol": -26.2, "RPBE": -24.5, "optB86b-vdW": -25.0}, "400 °C": {"r²SCAN": -9.3, "PBEsol": -8.9, "RPBE": -7.9, "optB86b-vdW": -8.2}, "800 °C": {"r²SCAN": -1.0, "PBEsol": -0.8, "RPBE": -0.2, "optB86b-vdW": -0.4}}}, "the lowest form, in r²SCAN": {"form": "The guest is on a site of Si, 0.22 Å from its centre. Empty site: Si (4.8 Å from the guest).", "guest's nearest atoms' distances, Å": {"Si": [2.5, 2.51, 3.2], "Ti": [2.66, 2.66, 2.68, 2.68, 2.68, 2.93, 2.96]}, "guest's Bader charge, e": 1.24, "guest's Bader volume, Å³": 7.0, "guest's moment, μB": 0.0, "relaxation volume, Å³": 4.2, "atoms around the guest (x y z from it, Å)": "Si -0.63 -1.80 1.62; Si -0.63 1.81 1.62; Ti -1.55 -1.93 -0.99; Ti -1.55 1.93 -0.99; Ti 1.83 -1.93 0.32; Ti 0.86 0.00 -2.54; Ti 1.83 1.93 0.32; Ti 0.79 0.00 2.82; Ti -2.49 0.00 1.59; Si 3.09 0.00 -0.84; Si -3.25 0.00 -0.83"}, "the highest saddle, in r²SCAN": {"on a hop in which": "an atom of Si moves 2.27 Å", "that atom's nearest atoms' distances, Å": {"Ti": [2.48, 2.51, 2.51], "Mg": [2.54], "Si": [2.67, 2.71]}, "guest's nearest atoms' distances, Å": {"Si": [2.54, 2.55, 2.59, 2.59, 2.65], "Ti": [2.92, 3.11, 3.14, 3.23, 3.28, 3.28]}, "guest's Bader charge, e": 1.6, "guest's Bader volume, Å³": 5.4, "guest's moment, μB": 0.01, "relaxation volume, Å³": 8.7, "atoms around the guest (x y z from it, Å)": "Si -1.31 -0.91 -1.98; Si -0.99 0.01 2.35; Si 1.82 -1.84 -0.16; Si 1.82 1.84 -0.15; Si -1.55 1.70 -1.30; Ti 2.57 0.00 1.38; Ti 0.83 -1.85 2.36; Ti 0.85 1.85 2.40; Ti -2.44 -1.77 1.15; Ti 0.83 1.82 -2.59; Ti -2.46 1.82 1.18; Ti 0.92 -1.86 -2.61; Ti 3.14 0.00 -1.35"}, "path": {"about": "Energies here are r²SCAN's with the quicker settings, over form A, which is the lowest with the final ones. These hops can be repeated without end, and each round advances the guest by 3.63 Å along [0 1 0] on average.", "forms": {"A": {"energy, eV": 0.0, "form": "The guest is on a site of Si, 0.22 Å from its centre. Empty site: Si (4.8 Å from the guest)."}, "B": {"energy, eV": 0.06, "form": "The guest is on a site of Si, 0.17 Å from its centre. Empty site: Si (3.9 Å from the guest)."}, "C": {"energy, eV": 0.05, "form": "The guest is on a site of Si, 0.19 Å from its centre. Empty site: Si (3.9 Å from the guest)."}, "D": {"energy, eV": 0.36, "form": "The guest is on a site of Si, 0.15 Å from its centre. Empty site: Si (3.3 Å from the guest)."}, "E": {"energy, eV": 0.36, "form": "The guest is on a site of Si, 0.15 Å from its centre. Empty site: Si (3.4 Å from the guest)."}, "F": {"energy, eV": 0.14, "form": "The guest is on a site of Si, 0.16 Å from its centre. Empty site: Si (4.9 Å from the guest)."}, "G": {"energy, eV": 1.91, "form": "The guest is on a site of Ti, 0.18 Å from its centre. Empty or shared site: Si (2.4 Å from the guest). An atom of Ti (3.1 Å from the guest) stands on a site of Si."}, "H": {"energy, eV": 2.07, "form": "The guest is on a site of Ti, 0.03 Å from its centre. Empty or shared site: Si (2.7 Å from the guest). An atom of Ti (3.0 Å from the guest) stands on a site of Si."}}, "hops": [{"from": "A", "to": "B", "in which": "an atom of Si moves 2.24 Å", "top, eV": 0.99}, {"from": "B", "to": "C", "in which": "an atom of Si moves 3.35 Å", "top, eV": 2.91}, {"from": "C", "to": "D", "in which": "an atom of Si moves 2.2 Å", "top, eV": 1.03}, {"from": "D", "to": "E", "in which": "the guest moves 3.34 Å", "top, eV": 2.45}, {"from": "E", "to": "F", "in which": "an atom of Si moves 2.23 Å", "top, eV": 1.17}, {"from": "F", "to": "G", "in which": "an atom of Ti moves 2.89 Å and the guest moves 2.36 Å", "top, eV": 2.3}, {"from": "G", "to": "H", "in which": "an atom of Si moves 2.27 Å", "top, eV": 3.01}, {"from": "H", "to": "G", "in which": "an atom of Si moves 2.27 Å", "top, eV": 3.01}, {"from": "G", "to": "F", "in which": "an atom of Ti moves 2.89 Å and the guest moves 2.36 Å", "top, eV": 2.3}, {"from": "F", "to": "E", "in which": "an atom of Si moves 2.23 Å", "top, eV": 1.17}, {"from": "E", "to": "D", "in which": "the guest moves 3.34 Å", "top, eV": 2.45}, {"from": "D", "to": "C", "in which": "an atom of Si moves 2.2 Å", "top, eV": 1.03}, {"from": "C", "to": "B", "in which": "an atom of Si moves 3.35 Å", "top, eV": 2.91}, {"from": "B", "to": "A", "in which": "an atom of Si moves 2.24 Å", "top, eV": 0.99}]}, "notes_on_the_results": {"doubts": ["A host atom's hop limits the path, and atoms can take wrong sites well under its top. Cycles with two host atoms on wrong sites weren't tried, so the barrier is an upper bound."]}, "run_times": ["r²SCAN relaxation of the perfect supercell, in our DFT code (96 atoms): 67 s on 16 vCPUs (AMD EPYC).", "r²SCAN single points at the full cutoff, on the fine mesh with a search for lower electronic states, and on the coarse mesh, in our DFT code, 11 runs (95 to 96 atoms): 22 to 45 s each on one H100.", "single points in PBEsol, RPBE, optB86b-vdW, in our DFT code, 4 runs (95 to 96 atoms): 10 to 140 s each on one H100.", "relaxations of a reference crystal or molecule in each functional, in our DFT code, 8 runs (2 to 8 atoms): 5 to 53 s each on 8 vCPUs (AMD EPYC).", "a search for forms and paths with the learned potential PET-MAD-S 1.6, which only proposes structures (95 atoms): 951 s on 8 vCPUs (AMD EPYC).", "a stretch of the search for the lowest path, which is many r²SCAN relaxations and elastic bands, in our DFT code (95 atoms): 219 s on one H100.", "a search for single sites' forms with the learned potential PET-MAD-S 1.6, which only proposes structures, 2 runs (95 to 96 atoms): 73 to 282 s each on 4 vCPUs (AMD EPYC, Intel Xeon).", "r²SCAN relaxations of one site, in our DFT code, 2 runs (95 to 96 atoms): 70 to 76 s each on 8 vCPUs (AMD EPYC, Intel Xeon 6975P-C)."]}